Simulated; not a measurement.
{"formula": "NbSnSb", "space_group": "Fddd", "property": "relaxed structure and formation energy", "method": {"name": "r²SCAN", "program": "dft", "known_error": "On compounds other than oxides and halides in our tests, it missed measured formation enthalpies by 0.06 eV per atom and volumes by 1.6% on average. Its competing phases and elements may have used any of our builds. Put on one zero, their energies agreed within 0.13 meV per atom in nine of ten, but about one magnetic run in fifty ended in another state."}, "notes": ["A learned potential took the relaxation's first steps, and DFT finished it. No distortion of lower symmetry was looked for, except any that an order of spins or orbitals brings, so the crystal may be unstable against one.", "The values with spin–orbit coupling rest on a further run, with no atom moved. All the others leave it out.", "The hull is built from a list of measured and predicted phases of these elements, in the same method. Most of those were relaxed by a learned potential and then loosely by DFT, which in a few left the potential's cell as it was.", "In our tests the cohesive energies of 22 transition metals missed by 0.4 eV per atom on average, and a compound carries its elements' errors in proportion.", "The states at the Fermi level are averaged over about 0.1 eV.", "The formation energy is relative to bcc Nb, grey Sn and rhombohedral Sb.", "r²SCAN puts grey tin, the reference for Sn, about 0.1 eV per atom too far below white tin, the metal (against the real difference in Mehl et al., arXiv:2010.07168). So a metal's formation energy can be about 0.1 eV too high for each Sn atom, as our fit to measured intermetallics also finds, with a wide scatter. That changes its energy above the hull only where elemental Sn is a competing phase."], "values": {"formation_energy_eV_per_atom": -0.217, "energy_above_hull_meV_per_atom": 20, "cohesive_energy_eV_per_atom": 4.3, "band_gap_eV": 0.0, "states_at_fermi_level_per_eV_per_atom": 0.37, "unenhanced_sommerfeld_coefficient_mJ_per_K2_per_mol_of_atoms": 0.88, "density_g_per_cm3": 8.31, "volume_Å3_per_atom": 22.21, "magnetic_order": "none", "formation_energy_with_spin_orbit_eV_per_atom": -0.214, "band_gap_with_spin_orbit_eV": 0.0, "states_at_fermi_level_with_spin_orbit_per_eV_per_atom": 0.37, "dimensions_of_bonding": 3, "is_polar": false, "nearest_neighbours_Å": {"Nb–Nb": 2.83, "Nb–Sn": 2.89, "Sb–Sb": 2.92}, "neighbours": {"Nb": "2 Nb at 2.83 Å, 4 Sn (2 at 2.89 and 2 at 2.97 Å) and 4 Sb (2 at 2.94 and 2 at 2.99 Å)", "Sn": "4 Nb (2 at 2.89 and 2 at 2.97 Å), 3 Sn (2 at 3.20 and 1 at 3.33 Å) and 6 Sb (4 at 3.54 and 2 at 3.58 Å)", "Sb": "3 Sb (1 at 2.92 and 2 at 3.44 Å), 4 Nb (2 at 2.94 and 2 at 2.99 Å) and 6 Sn (4 at 3.54 and 2 at 3.58 Å)"}, "lowest_mixture_of_other_formulas": [{"formula": "Nb5Sb4", "space_group": "I4/m", "share_of_atoms": 0.5, "formation_energy_eV_per_atom": -0.367, "structure_is_from": "the Materials Project"}, {"formula": "Sn", "share_of_atoms": 0.333}, {"formula": "NbSb2", "space_group": "C2/m", "share_of_atoms": 0.167, "formation_energy_eV_per_atom": -0.319, "structure_is_from": "the Materials Project"}], "energy_above_that_mixture_meV_per_atom": 20}, "structure": {"origin_choice": 2, "cell": {"a": 5.531, "b": 9.882, "c": 19.506}, "sites": [["Nb", "16g", 0.125, 0.125, 0.2513], ["Sn", "16f", 0.125, 0.2937, 0.125], ["Sb", "16g", 0.125, 0.125, 0.5503]], "relaxed_in": "r²SCAN", "before_relaxation": {"source": "a calculated one from the Alexandria database", "space_group": "Fddd", "origin_choice": 2, "cell": {"a": 5.553, "b": 9.914, "c": 19.588}, "sites": [["Nb", "16g", 0.125, 0.125, 0.2512], ["Sn", "16f", 0.125, 0.2942, 0.125], ["Sb", "16g", 0.125, 0.125, 0.5499]]}}, "notes_on_the_results": {"notes": ["Learned potentials relaxed some other structures of this formula and put them higher, and DFT didn't calculate them, so one may still be lower. The nearest are in space groups Fmmm and P4/nmm, and are estimated to lie about 10 and 30 meV per atom higher.", "The relaxed crystal is itself among the listed phases, one from Alexandria.", "No lower state came from starting with parallel spins."]}, "run_times": {"relaxation_and_ground_state": ["The learned potential PET-MAD, first guess at the structure, which DFT may not use (12 atoms): 10 s on 4 vCPUs (AMD EPYC).", "r²SCAN single point, 3 runs (12 atoms): from 12 s (160 k-points, light settings) to 29 s (324 k-points) on 4 vCPUs (AMD EPYC), summing to 59 s.", "r²SCAN single point, 2 runs (12 atoms, 160 k-points, spin-polarised, light settings): 10 s each on 16 vCPUs (AMD EPYC).", "r²SCAN relaxation (12 atoms, 160 k-points, 6 steps): 14 s on 16 vCPUs (AMD EPYC).", "r²SCAN single point with band energies (12 atoms, 160 k-points, bands at 147 k-points): 19 s on 16 vCPUs (AMD EPYC).", "r²SCAN single point with density of states (12 atoms, 81 k-points, 648-point k-mesh for the density of states): 12 s on 16 vCPUs (AMD EPYC).", "r²SCAN+SOC single point with density of states (12 atoms, 81 k-points, 648-point k-mesh for the density of states): 54 s on 16 vCPUs (Intel Xeon).", "Together these used 36 vCPU-minutes."]}}